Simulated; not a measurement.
{"formula": "Sc4Ge3", "space_group": "I-43d", "property": "orbital make-up of the electronic states", "method": {"name": "r²SCAN, with Löwdin's projections of the states", "program": "our DFT code", "known_error": "In our tests on 61 crystals, our DFT code and VASP agreed within 0.05 eV on a centre and 1 point on a share nine times in ten, but another choice of orbitals often changes a share by 10 to 60% of itself, and typically moves a centre by 0.1 eV, or by 0.3 for an early metal's d and 0.7 for a metal's p."}, "notes": ["Our DFT code projects the states on free atoms' orbitals, made orthogonal by Löwdin's method, and our own script averages over energy, so counts and shares are approximate.", "A shell's centre is the mean energy of the middle 80% of its filled states, over all its element's atoms, and its marks are the means around their 10% and 90% points. Its count includes its share of the bonds, so a formally empty shell has one too.", "Energies are from the Fermi level, and states are counted down to −17 eV. A shell may have gaps between its marks, so its centre is a mean and needn't be a level. Weight in a distant band can pull a mark far out, and the centre too.", "Densities of states are of both spins, and are converged to about 5%, except beside narrow peaks and in dips. Those at the Fermi level are averaged over about 0.1 eV, so beside a steep edge they take in its tail.", "The rest of the states lies in shells that aren't named, such as most elements' outer s, or in no orbital, as between the atoms. Most metals' empty p shells aren't projected on, so their neighbours' counts and shares take in part of that weight.", "The d shell of Sc is wide enough to take in part of the neighbours' states, so its weight in the filled states and at the Fermi level can be too high."], "caution": "Some of these results are doubtful; see the notes after them.", "values": {"filled_shells": {"Sc 3d": {"electrons_per_atom": 1.8, "centre_eV": -2.09, "lower_mark_eV": -6.2, "upper_mark_eV": -0.9}, "Ge 4s": {"electrons_per_atom": 1.4, "centre_eV": -8.67, "lower_mark_eV": -9.5, "upper_mark_eV": -6.9}, "Ge 4p": {"electrons_per_atom": 3.4, "centre_eV": -2.44, "lower_mark_eV": -4.1, "upper_mark_eV": -1.1}}, "states_at_the_fermi_level_per_eV_per_atom": 0.11, "mean_states_per_eV_per_atom_in_ranges_from_the_fermi_level": {"−1.5 to 0 eV": 0.49, "−0.3 to 0 eV": 0.041, "0 to 0.3 eV": 1.12, "0 to 1.5 eV": 0.82}, "shares_at_the_fermi_level_percent": {"Sc 3d": 90, "Ge 4p": 3, "the rest": 6}, "states_at_the_fermi_level_per_eV_per_atom_of_its_element": {"Sc 3d": 0.18, "Ge 4s": 0.001, "Ge 4p": 0.008}}, "structure": {"cell": {"a": 8.256}, "sites": [["Sc", "16c", 0.0681, 0.0681, 0.0681], ["Ge", "12a", 0.375, 0, 0.25]], "relaxed_in": "r²SCAN", "starting_structure": "a calculated one from the Open Quantum Materials Database"}, "ground_state": {"method": "r²SCAN", "program": "our DFT code", "energy_above_hull_meV_per_atom": 0, "magnetic_order": "none"}, "notes_on_the_results": {"notes": ["Averaged over about 0.1 eV, the curve that gives the ranges' means has 0.375 at its own Fermi level, so the figures at the Fermi level depend much on how the states are smeared and sampled.", "Within 1.5 eV of the Fermi level the density of states, per eV and atom and averaged over about 0.1 eV, is highest (1.35) at −1.30 eV. It stays above half of that from −1.83 to −1.18 eV. Within 1.5 eV of the Fermi level it is lowest (0.045) at −0.15 eV.", "The remaining notes are on the crystal's structure and ground state.", "The ground state's bands, in r²SCAN, touch or overlap only slightly, and that functional can close a real gap."]}, "run_times": {"this_property": ["Our DFT code, r²SCAN single point with density of states (14 atoms, 6×6×6 k-mesh, 11×11×11 k-mesh for the density of states): 24 s on 16 vCPUs (AMD EPYC)."]}}